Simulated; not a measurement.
{"formula": "NiMnIn2O6", "space_group": "P2_1/c", "property": "phonon spectrum", "method": {"name": "harmonic phonons by finite displacements in r²SCAN+U", "program": "The DFT code for the forces and phonopy 4.13 for the interpolation, with our own scripts for the force constants and sums", "known_error": "In our tests of r²SCAN on magnetic insulators, mostly with a U, the highest optical frequency at Γ, without any longitudinal shift, was typically 1% from the measured one and at worst 35% (17 crystals), and the entropy, which lacks the spins' part, up to 22% too low (4)."}, "notes": ["The force constants are from frozen waves at 8 distinct wavevectors, on a superlattice that is at least 10 Å across.", "The LO–TO splitting is from Born charges and ε∞ found by perturbation theory with PBEsol+U, on the crystal as relaxed in PBEsol+U, with a U of 3.9 eV on Mn and 6.2 eV on Ni, so the longitudinal modes and the highest frequency are less sure than the rest.", "The optical frequencies at Γ are without the shift of the longitudinal modes.", "The sums over the modes are given whether or not the crystal survives to each temperature, and leave out anharmonicity, thermal expansion and the spins' part.", "An instability between the calculated wavevectors could be missed, as could a weak one to a uniform strain.", "The Debye temperature is that of a Debye spectrum with the same mean frequency, and can lie far from the usual one, which rests on the sound waves.", "The dispersion's lines are in the reciprocal axes of the conventional cell, and run from Γ up to the wave that doubles the primitive cell. A point with * is interpolated, which is least sure for the lowest branches, and can make a real mode imaginary. At ζ = 0 the longitudinal modes have their shift for that direction.", "Wavevectors q are in the reciprocal axes of the conventional cell.", "The remaining notes are on the crystal's structure and ground state.", "In our tests on oxides, the gap in r²SCAN with a U missed measured ones by 0.5 eV on average, and was about as often too wide as too narrow.", "r²SCAN+U can choose the wrong magnetic order, or give one to a crystal that really has none."], "values": {"has_imaginary_modes": false, "highest_frequency_cm-1": 672, "optical_frequencies_at_gamma_cm-1": [83, 92, 102, 117, 128, 128, 144, 152, 155, 168, 184, 198, 200, 201, 218, 222, 244, 245, 257, 257, 283, 291, 298, 308, 332, 338, 349, 354, 357, 363, 381, 400, 431, 437, 446, 456, 457, 477, 484, 494, 498, 504, 509, 514, 519, 557, 562, 564, 564, 570, 571, 572, 575, 611, 618, 635, 643], "highest_longitudinal_frequency_at_gamma_cm-1": 670, "frequencies_at_zone_boundary_cm-1": {"q = (0, 0, 1/2)": [69, 69, 75, 75, 99, 99, 115, 115, 145, 145, 172, 172, 177, 177, 189, 189, 207, 207, 239, 239, 252, 252, 264, 264, 304, 304, 317, 317, 341, 341, 358, 358, 386, 386, 408, 408, 447, 447, 465, 465, 484, 484, 498, 498, 516, 516, 544, 544, 557, 557, 565, 565, 572, 572, 589, 589, 624, 624, 642, 642], "q = (1/2, 1/2, 1/2)": [75, 75, 95, 95, 108, 108, 118, 118, 146, 146, 168, 168, 190, 190, 206, 206, 206, 206, 214, 214, 256, 256, 274, 274, 283, 283, 303, 303, 362, 362, 364, 364, 395, 395, 420, 420, 440, 440, 461, 461, 472, 472, 499, 499, 504, 504, 523, 523, 548, 548, 565, 565, 584, 584, 602, 602, 622, 622, 640, 640], "q = (1/2, 0, 1/2)": [80, 80, 89, 89, 104, 104, 122, 122, 135, 135, 153, 153, 174, 174, 203, 203, 237, 237, 242, 242, 254, 254, 261, 261, 279, 279, 306, 306, 335, 335, 363, 363, 383, 383, 410, 410, 436, 436, 466, 466, 474, 474, 499, 499, 510, 510, 532, 532, 535, 535, 550, 550, 587, 587, 594, 594, 646, 646, 666, 666], "q = (0, 1/2, 1/2)": [83, 83, 85, 85, 108, 108, 124, 124, 147, 147, 148, 148, 195, 195, 204, 204, 232, 232, 248, 248, 252, 252, 259, 259, 275, 275, 319, 319, 321, 321, 378, 378, 384, 384, 412, 412, 459, 459, 465, 465, 476, 476, 495, 495, 507, 507, 520, 520, 557, 557, 560, 560, 580, 580, 581, 581, 646, 646, 661, 661], "q = (0, 1/2, 0)": [86, 86, 90, 90, 100, 100, 130, 130, 133, 133, 155, 155, 162, 162, 217, 217, 223, 223, 245, 245, 249, 249, 259, 259, 290, 290, 321, 321, 329, 329, 370, 370, 389, 389, 414, 414, 449, 449, 463, 463, 479, 479, 491, 491, 513, 513, 521, 521, 553, 553, 561, 561, 583, 583, 587, 587, 637, 637, 665, 665], "q = (1/2, 0, 0)": [89, 94, 97, 100, 109, 113, 124, 125, 126, 131, 142, 153, 178, 182, 207, 222, 225, 229, 237, 240, 247, 257, 257, 268, 274, 282, 293, 310, 316, 347, 366, 371, 374, 382, 406, 410, 442, 455, 455, 462, 479, 484, 503, 505, 506, 520, 523, 531, 535, 539, 540, 552, 571, 587, 596, 603, 647, 652, 653, 670], "q = (1/2, 1/2, 0)": [94, 94, 96, 96, 107, 107, 116, 116, 154, 154, 161, 161, 193, 193, 205, 205, 212, 212, 218, 218, 238, 238, 270, 270, 294, 294, 301, 301, 363, 363, 375, 375, 390, 390, 418, 418, 445, 445, 456, 456, 482, 482, 491, 491, 514, 514, 523, 523, 535, 535, 569, 569, 592, 592, 602, 602, 619, 619, 642, 642]}, "dispersion_cm-1": {"(ζ, 0, 0)": {"ζ = 0": [0, 0, 0, 83, 102, 108, 117, 128, 128, 144, 152, 155, 168, 185, 200, 201, 205, 218, 222, 244, 257, 257, 258, 283, 298, 308, 322, 332, 338, 349, 354, 357, 365, 381, 400, 433, 437, 456, 457, 467, 477, 484, 498, 504, 509, 514, 519, 537, 557, 562, 564, 565, 571, 572, 575, 583, 618, 635, 643, 667], "ζ = 1/4*": [63, 68, 87, 92, 99, 112, 116, 127, 139, 139, 152, 157, 174, 187, 188, 199, 206, 211, 228, 245, 260, 261, 262, 271, 294, 296, 308, 315, 335, 343, 360, 371, 379, 379, 399, 420, 440, 456, 457, 463, 466, 482, 503, 504, 513, 521, 527, 531, 539, 543, 549, 564, 574, 583, 588, 597, 628, 645, 648, 669], "ζ = 1/2": [89, 94, 97, 100, 109, 113, 124, 125, 126, 131, 142, 153, 178, 182, 207, 222, 225, 229, 237, 240, 247, 257, 257, 268, 274, 282, 293, 310, 316, 347, 366, 371, 374, 382, 406, 410, 442, 455, 455, 462, 479, 484, 503, 505, 506, 520, 523, 531, 535, 539, 540, 552, 571, 587, 596, 603, 647, 652, 653, 670]}, "(0, ζ, 0)": {"ζ = 0": [0, 0, 0, 83, 92, 102, 117, 128, 132, 144, 152, 155, 169, 184, 198, 200, 201, 222, 222, 245, 250, 257, 258, 283, 291, 298, 324, 334, 338, 349, 354, 357, 363, 381, 408, 431, 437, 446, 457, 465, 477, 488, 494, 498, 504, 514, 519, 540, 557, 562, 564, 564, 570, 572, 575, 611, 618, 635, 643, 665], "ζ = 1/4*": [54, 55, 86, 96, 105, 110, 112, 120, 130, 138, 154, 155, 168, 177, 195, 206, 211, 213, 225, 241, 249, 269, 269, 277, 289, 292, 314, 325, 337, 352, 362, 365, 370, 384, 407, 425, 442, 450, 456, 467, 475, 486, 488, 501, 512, 512, 518, 533, 544, 556, 562, 565, 572, 577, 598, 604, 612, 642, 652, 667], "ζ = 1/2": [86, 86, 90, 90, 100, 100, 130, 130, 133, 133, 155, 155, 162, 162, 217, 217, 223, 223, 245, 245, 249, 249, 259, 259, 290, 290, 321, 321, 329, 329, 370, 370, 389, 389, 414, 414, 449, 449, 463, 463, 479, 479, 491, 491, 513, 513, 521, 521, 553, 553, 561, 561, 583, 583, 587, 587, 637, 637, 665, 665]}, "(0, 0, ζ)": {"ζ = 0": [0, 0, 0, 83, 102, 117, 128, 128, 140, 144, 153, 155, 168, 189, 200, 200, 201, 218, 222, 244, 257, 257, 278, 283, 295, 300, 308, 332, 338, 349, 354, 357, 364, 381, 400, 432, 437, 456, 457, 477, 484, 494, 498, 504, 505, 509, 519, 557, 558, 562, 564, 570, 571, 572, 575, 584, 618, 625, 635, 643], "ζ = 1/4*": [36, 39, 61, 86, 100, 109, 115, 121, 143, 149, 158, 164, 171, 190, 193, 198, 200, 212, 228, 245, 253, 257, 264, 278, 301, 306, 307, 325, 340, 348, 349, 363, 372, 384, 400, 424, 440, 456, 459, 471, 484, 487, 497, 498, 512, 518, 528, 555, 558, 559, 561, 569, 571, 573, 584, 587, 621, 625, 638, 643], "ζ = 1/2": [69, 69, 75, 75, 99, 99, 115, 115, 145, 145, 172, 172, 177, 177, 189, 189, 207, 207, 239, 239, 252, 252, 264, 264, 304, 304, 317, 317, 341, 341, 358, 358, 386, 386, 408, 408, 447, 447, 465, 465, 484, 484, 498, 498, 516, 516, 544, 544, 557, 557, 565, 565, 572, 572, 589, 589, 624, 624, 642, 642]}}, "density_of_states": {"bin_width_cm-1": 40, "percent_of_modes": [0, 2, 9, 8, 6, 8, 8, 6, 4, 6, 4, 8, 9, 8, 7, 3, 5]}, "mean_frequency_cm-1": 355, "mean_frequency_by_element_cm-1": {"Ni": 237, "Mn": 346, "In": 159, "O": 441}, "debye_temperature_of_the_mean_frequency_K": 680, "widest_gap_cm-1": 0, "zero_point_energy_meV_per_atom": 66.0, "vibrational_free_energy_meV_per_atom": {"50 K": 66, "100 K": 64, "200 K": 56, "298 K": 40, "600 K": -45, "1000 K": -212}, "vibrational_entropy_J_per_K_mol_atoms": {"50 K": 1.1, "100 K": 4.4, "200 K": 12.0, "298 K": 18.9, "600 K": 33.9, "1000 K": 46.1}, "isochoric_heat_capacity_J_per_K_mol_atoms": {"50 K": 2.6, "100 K": 7.4, "200 K": 15.0, "298 K": 19.1, "600 K": 23.2, "1000 K": 24.3}, "isochoric_specific_heat_at_298_K_J_per_g_K": 0.436, "mean_on_site_force_constant_N_per_m": {"Ni": 220, "Mn": 456, "In": 228, "O": 204}, "rms_displacement_along_one_axis_at_298_K_Å": {"Ni": 0.062, "Mn": 0.055, "In": 0.069, "O": 0.078}, "rms_displacement_along_one_axis_at_0_K_Å": {"Ni": 0.037, "Mn": 0.034, "In": 0.034, "O": 0.054}, "rms_displacement_by_axis_at_298_K_Å": {"Ni": {"a": 0.062, "b": 0.059, "c": 0.061}, "Mn": {"a": 0.055, "b": 0.054, "c": 0.057}, "In": {"a": 0.065, "b": 0.06, "c": 0.077}, "O": {"a": 0.075, "b": 0.074, "c": 0.081}}}, "structure": {"cell": {"a": 5.139, "b": 5.352, "c": 9.136, "beta": 124.02}, "sites": [["Ni", "2a", 0, 0, 0], ["Mn", "2d", 0.5, 0, 0.5], ["In", "4e", 0.2246, 0.0631, 0.7472], ["O", "4e", 0.1406, 0.1896, 0.4377], ["O", "4e", 0.2448, 0.7062, 0.4281], ["O", "4e", 0.3882, 0.0577, 0.2621]], "relaxed_in": "r²SCAN+U (U = 2.4 eV on Ni and 1.7 eV on Mn)", "starting_structure": "a calculated one from the Materials Project"}, "ground_state": {"method": "r²SCAN+U", "program": "dft", "energy_above_hull_meV_per_atom": 43, "magnetic_order": "ferromagnetic"}, "notes_on_the_results": {"notes": ["The zone's boundary is listed only where a wave doubles the cell. The softest mode there has 61% of its kinetic energy on In, 20% on O and 11% on Ni.", "The spectrum has no gap wider than 6 cm⁻¹.", "The forces are those of its calculated ferromagnetic order at 0 K."]}, "run_times": {"this_property": ["r²SCAN+U single point, 145 runs (spin-polarised): from 25 s (20 atoms, 128 k-points) to 3.5 min (40 atoms, 64 k-points) on 16 vCPUs, summing to 3.3 h.", "PBEsol+U single point, 2 runs (20 atoms, spin-polarised): 14 s (54 k-points) and 82 s (200 k-points) on 4 vCPUs (Intel Xeon).", "PBEsol+U relaxation (20 atoms, 54 k-points, spin-polarised, 4 steps): 28 s on 4 vCPUs (Intel Xeon Platinum 8488C).", "PBEsol+U single point with band energies (20 atoms, 200 k-points, bands at 105 k-points, spin-polarised): 4 s on one H100 GPU.", "PBEsol+U single point with band energies, 2 runs (20 atoms, 200 k-points, spin-polarised): 47 s (bands at 20 k-points) and 87 s (bands at 60 k-points) on 4 vCPUs (Intel Xeon Platinum 8488C).", "PBEsol+U DFPT permittivity and Born charges with their ground state (20 atoms, 72 k-points, 384-point k-mesh for the field's response in a reduced basis, spin-polarised): 2.8 min on one H100 GPU.", "phonopy, phonon spectrum and thermal properties from given force constants (20 atoms): 6 s on 4 vCPUs (AMD EPYC).", "phonopy, phonon density of states from given force constants (20 atoms): 3 s on 4 vCPUs (AMD EPYC).", "phonopy, phonon dispersion from given force constants (20 atoms): 2 s on 4 vCPUs (AMD EPYC).", "Together these used 53 vCPU-hours and 2.9 min of an H100."]}}